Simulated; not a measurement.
{"formula": "VOF2", "space_group": "C2", "property": "effective masses", "method": {"name": "r²SCAN+U without spin–orbit coupling or phonons, as the bare bands' conductivity masses, averaged over each edge's carriers at 300 K", "program": "The DFT code and BoltzTraP2 26.3.1"}, "notes": ["A carrier's mass is the harmonic mean over directions.", "The distance to the next band is the least at one k-point, among the states within 0.1 eV of the edge.", "A density-of-states mass is that of one band with both spins which would hold as many carriers.", "The moments are held in their order, which a real crystal may have lost at 300 K. Another order, even of nearly the same energy, can halve or double a heavy mass.", "Values are capped at 50 mₑ. A heavier mass is only rough, and the interpolation's noise can make it far too light.", "These masses can depend strongly on the U, and with the same U two codes differed by a quarter in one of our tests. Real carriers in such a crystal may hop as small polarons, which are left out.", "Coordinates of k are in the reciprocal axes of the conventional cell.", "The remaining notes are on the crystal's structure and ground state.", "In our tests on five chlorides and bromides, the gap in r²SCAN with a U was up to 1.5 eV too narrow. We have tested no fluoride, whose gap may be several eV too narrow.", "r²SCAN+U can choose the wrong magnetic order, or give one to a crystal that really has none.", "A U can give moments to a compound with one d electron that really has none, as it does the metal SrVO₃, and VO₂, whose ions really pair."], "caution": "Some of these results are doubtful; see the notes after them.", "values": {"electron_mass_mₑ": 1.9, "electron_masses_by_direction_mₑ": {"along b": 0.83, "along c": 2.6, "normal to the bc plane": "over 50"}, "electron_density_of_states_mass_mₑ": 2.8, "effective_density_of_conduction_states_at_300_K_per_cm3": 1.2e+20, "conduction_bottom_at": "near k = (0.17, 0, −0.17)", "distance_to_the_next_conduction_band_of_its_spin_eV": 0.57, "distance_to_the_conduction_bottom_of_the_other_spin_eV": 0.77, "hole_mass_mₑ": 19, "hole_masses_by_direction_mₑ": {"at 2° from the normal to the bc plane": 8.2, "at 2° from c": "over 50", "along b": "over 50"}, "hole_density_of_states_mass_mₑ": 13, "effective_density_of_valence_states_at_300_K_per_cm3": 1.1e+21, "valence_top_at": "near k = (1, 0.34, 0)", "distance_to_the_next_valence_band_of_its_spin_eV": 0.0, "distance_to_the_valence_top_of_the_other_spin_eV": 0.13}, "structure": {"cell": {"a": 22.572, "b": 5.09, "c": 5.312, "beta": 101.2}, "sites": [["V", "4c", 0.081, 0, 0.1266], ["V", "4c", 0.0853, 0.4887, 0.6225], ["V", "4c", 0.2486, 0.4994, 0.7305], ["O", "4c", 0.0697, 0.8231, 0.364], ["O", "4c", 0.0981, 0.2425, 0.8148], ["O", "4c", 0.2367, 0.2592, 0.5209], ["F", "2a", 0, 0.1342, 0], ["F", "2b", 0, 0.4265, 0.5], ["F", "4c", 0.0624, 0.7398, 0.8588], ["F", "4c", 0.1019, 0.3252, 0.3139], ["F", "4c", 0.1662, 0.926, 0.1538], ["F", "4c", 0.1664, 0.6302, 0.6818], ["F", "4c", 0.2342, 0.3114, 0.0264]], "relaxed_in": "r²SCAN+U (U = 1 eV on V)", "starting_structure": "a calculated one from the Materials Project"}, "ground_state": {"method": "r²SCAN+U", "program": "dft", "energy_above_hull_meV_per_atom": 21, "magnetic_order": "ferrimagnetic", "kind_of_order_is_decided_in_this_method": false}, "notes_on_the_results": {"notes": ["Electrons, whose edge lies at a point near k = (0.17, 0, −0.17): 0.83 mₑ along b, 2.64 along c and 10000 normal to the bc plane, with a harmonic mean of 1.90. Their density-of-states mass, that of one band with both spins which would hold as many carriers as all their valleys do, is 2.82 mₑ. At the edge's own wavevector, the next band of its spin lies 0.72 eV higher. Among the states within 0.1 eV of the edge, that vertical distance falls to about 0.57 eV. The other spin's edge lies about 0.77 eV higher.", "Holes, whose edge lies at a point near k = (1, 0.34, 0): 8.21 mₑ at 2° from the normal to the bc plane, 57 at 2° from c and 58 along b, with a harmonic mean of 19.1. Their density-of-states mass, that of one band with both spins which would hold as many carriers as all their valleys do, is 12.6 mₑ. At the edge's own wavevector, the next band of its spin lies 0.20 eV lower. Among the states within 0.1 eV of the edge, that vertical distance falls to zero. The other spin's edge lies about 0.13 eV lower.", "The gap of these bands, 1.30 eV, is well under HSE06's, 2.95, but HSE06 can overstate the gaps of such compounds, so either may be the nearer.", "The remaining notes are on the crystal's structure and ground state.", "The crystal lies 21 meV per atom above another structure of this formula, one from our own calculations in space group Cc.", "The magnetic order is undecided, since the lowest states are too close to rank with confidence."], "on_the_method": {"known_error": "We have no test on magnets or on bands as narrow as its holes', whose masses depend strongly on the functional and the U, and whose real carriers often hop as small polarons."}}, "run_times": {"this_property": ["r²SCAN+U single point with band energies, 6 runs (24 atoms, 160 k-points, spin-polarised): from 39 s (bands at 2 k-points) to 1.9 min (bands at 320 k-points) on 16 vCPUs, summing to 8.0 min.", "BoltzTraP2, band interpolation and Boltzmann transport (24 atoms, 7 bands, 569 irreducible k-points): 7 s on 4 vCPUs (AMD EPYC).", "Together these used 2.1 vCPU-hours."]}}